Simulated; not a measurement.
{"formula": "Ti3Sn7O20", "space_group": "Cmmm", "property": "point defect", "of": {"defect": "Sn on Ti's site", "site": ["Ti", "2a", 0, 0, 0]}, "method": {"name": "HSE06 supercell at one k-point, with the atoms held where r²SCAN left them after a search in PBEsol, and corrected for its size", "program": "VASP 6.6.1, with our DFT code for the band gap and the permittivities, and pydefect 0.10.1 for the correction", "known_error": "This sort of defect wasn't checked systematically, but donors' levels deeper than 0.1 eV were 0.3 eV from measured ones on average, and anion vacancies' 0.5 eV."}, "notes": ["An electron that might trap itself beside it wasn't sought. Only the nearest neighbours are listed, so longer bonds may be left out.", "In such a compound of Ti, HSE06's gap may be too wide as well as too narrow, and the levels' depths err with it.", "The remaining notes are on the crystal's structure and ground state.", "The gap in r²SCAN is typically 20 to 30% too narrow, by our tests."], "caution": "Some of these results are doubtful; see the notes after them.", "structure": {"cell": {"a": 6.657, "b": 6.662, "c": 15.678}, "sites": [["Ti", "2a", 0, 0, 0], ["Ti", "4l", 0, 0.5, 0.2995], ["Sn", "2c", 0.5, 0, 0.5], ["Sn", "4k", 0, 0, 0.1993], ["Sn", "4k", 0, 0, 0.3975], ["Sn", "4l", 0, 0.5, 0.0995], ["O", "4h", 0.1942, 0, 0.5], ["O", "4i", 0, 0.2972, 0], ["O", "8n", 0, 0.3088, 0.2032], ["O", "8n", 0, 0.3092, 0.3955], ["O", "8o", 0.1912, 0, 0.0959], ["O", "8o", 0.2029, 0, 0.2987]], "relaxed_in": "r²SCAN", "starting_structure": "a calculated one from the Materials Project"}, "values": {"host_band_gap_eV": 3.7, "stable_charges": [0], "further_charges_may_be_stable": true, "transition_levels": []}, "ground_state": {"method": "r²SCAN", "program": "our DFT code", "energy_above_hull_meV_per_atom": 30, "magnetic_order": "none"}, "notes_on_the_results": {"notes": ["Charges from +2 to −2 were calculated, in a supercell of 120 atoms whose images lie 9.4 Å apart. There, at one mean-value k-point, away from Γ, VASP relaxed 16 defect structures with PBEsol, and then, with r²SCAN, the best at each charge that the defect held. A relaxation stops, often at its first step in the second functional, once it is predicted to gain under 4 meV more in the first or 8 meV in the second, and that gain is counted. One that runs out of steps may have up to 50 meV left. The size correction (after Kumagai and Oba) uses a static permittivity of 20 to 23 by axis. Of two sites it is on the one that is lowest at a charge of 0, by 0.06 eV in PBEsol. Its other charges were started only there, and on another site its levels may differ.", "VASP then ran HSE06 on two of the defect's structures and on the perfect cell, with the atoms held. Those are the states that were stable in r²SCAN or might become so, and the hybrid hasn't tested any other charge. The valence-band top is the perfect cell's highest level, moved by r²SCAN's step from its k-point to the true top, and the gap of 3.7 eV is HSE06's by our DFT code. These values leave out spin–orbit coupling, which hardly changes the ground state's gap.", "The study in r²SCAN has these doubts. A hole traps itself beside it by 0.11 eV, and in the perfect crystal by 0.29 eV, so the defect hardly binds it, and the energy and levels at a charge of +1 aren't counted. The hybrid ran only on its structures, so a level beside a charge of +1 isn't settled here either.", "The defect is neutral at every Fermi level, with no level found in the gap. No positive state was found to be stable in the gap (though the crossing (+1/0) lies only 0.20 eV inside the valence band). No negative state was found to be stable in the gap.", "Counting from the valence-band top, the study from r²SCAN's energies, in the same gap, has (+1/0) at 0.11 eV. That study's energy at a charge of +1 isn't plain r²SCAN's, whose self-interaction tends to spread a carrier. The trapped hole's energy is taken from its orbital, as calculated in the same structure without that carrier. Not all of that study's levels are settled.", "At a charge of 0, it has 6 O at 2.06 Å, where Ti had 6 O at 1.97 Å."]}, "run_times": {"this_property": ["Our DFT code, r²SCAN single point (30 atoms, 32 k-points): 15 s on 4 vCPUs (Intel Xeon 6975P-C).", "Our DFT code, HSE06 single point with band energies (30 atoms, 36 k-points, bands at 2 k-points): 78 s on 16 vCPUs (AMD EPYC 9R45).", "Our DFT code, r²SCAN single point with band energies (30 atoms, 50 k-points, bands at 4 k-points): 11 s on 4 vCPUs (AMD EPYC 9R45).", "Our DFT code, r²SCAN DFPT Γ-point phonons, permittivity and Born charges with their ground state (30 atoms, 50 k-points, further k-points of its own for the field's response): 5.3 min on 4 vCPUs (AMD EPYC 9R45).", "pydefect, finite-size charge corrections, 17 runs: 2 to 14 s each on 4 vCPUs, summing to 67 s.", "Its runs, timed or not, include those on the perfect crystal, and the semilocal search for the defect's structures."]}}